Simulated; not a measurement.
{"formula": "Ba3ZnPtO6", "space_group": "R-3c", "property": "point defect", "of": {"defect": "K on Ba's site"}, "method": {"name": "HSE06 supercell at one k-point, with the atoms held where r²SCAN left them after a search in PBEsol, and corrected for its size", "program": "VASP 6.6.1, with our DFT code for the band gap and the permittivities, and pydefect 0.10.1 for the correction", "known_error": "Only two deep acceptors' levels were checked, which were 0.06 and 0.13 eV deeper than measured; it binds localised holes less deeply than our study in r²SCAN, by up to 2 eV in the widest gaps."}, "notes": ["Charges from +1 to −1 were calculated, in a supercell of 66 atoms whose images lie 10.1 Å apart. There, at one mean-value k-point, away from Γ, VASP relaxed nine defect structures with PBEsol, and then, with r²SCAN, the best at each charge that the defect held. A relaxation stops, often at its first step in the second functional, once it is predicted to gain under 4 meV more in the first or 8 meV in the second, and that gain is counted. One that runs out of steps may have up to 50 meV left. The size correction (after Kumagai and Oba) uses a static permittivity of 15.1 to 15.2 by axis.", "Only the nearest neighbours are listed, so longer bonds may be left out.", "In such a compound of Pt, HSE06's gap may be too wide as well as too narrow, and the levels' depths err with it.", "The remaining notes are on the crystal's structure and ground state.", "In our tests on compounds of Rh, Ir, Pd, Pt or Au with oxygen or a halogen, the gap in r²SCAN was typically 30 to 50% narrower than HSE06's, which may itself be too wide.", "With spin–orbit coupling a gap in r²SCAN is usually too narrow, so it needn't be nearer the real one than the gap without."], "structure": {"cell": {"a": 10.118, "c": 11.49}, "sites": [["Ba", "18e", 0.3621, 0, 0.25], ["Zn", "6a", 0, 0, 0.25], ["Pt", "6b", 0, 0, 0], ["O", "36f", 0.0161, 0.1619, 0.3856]], "relaxed_in": "r²SCAN", "starting_structure": "a guess, made by putting other elements into another crystal's structure, and relaxing or resizing it with learned potentials"}, "values": {"host_band_gap_eV": 4.31, "stable_charges": [0, -1], "further_charges_may_be_stable": true, "transition_levels": [{"charges": "0/-1", "above_valence_band_eV": 0.41, "below_conduction_band_eV": 3.9}]}, "ground_state": {"method": "r²SCAN", "program": "our DFT code", "energy_above_hull_meV_per_atom": 0, "magnetic_order": "none"}, "notes_on_the_results": {"notes": ["VASP then ran HSE06 on two of the defect's structures and on the perfect cell, with the atoms held. Those are the states that were stable in r²SCAN or might become so, and the hybrid hasn't tested any other charge. The valence-band top is the perfect cell's highest level, moved by r²SCAN's step from its k-point to the true top, and the gap of 4.3 eV is HSE06's by our DFT code. These values leave out spin–orbit coupling, which narrows the ground state's gap by 0.10 eV.", "As the Fermi level rises through the gap, the defect's charge goes from 0 to −1. (0/−1) lies 0.41 eV above the valence-band top and 3.90 eV below the conduction-band bottom. No positive state was found to be stable in the gap (but no starting structure put a second hole into the first one's distortion).", "Counting from the valence-band top, the study from r²SCAN's energies, in the same gap, has (0/−1) at 0.63 eV. That study's energy at a charge of 0 isn't plain r²SCAN's, whose self-interaction tends to spread a carrier. The trapped hole's energy is taken from its orbital, as calculated in the same structure without that carrier.", "At a charge of −1, it has 8 O at 2.68 to 2.89 Å, where Ba had 8 O at 2.62 to 2.85 Å. At a charge of 0, with one unpaired electron and 45% of the atoms' spin on one Pt, it has 8 O at 2.67 to 2.91 Å, where Ba had 8 O at 2.62 to 2.85 Å.", "With self-interaction taken out, the study in r²SCAN traps a hole 0.63 eV from the valence-band top, at a charge of 0. Methods can differ by half an eV or more on such a carrier, even on one structure."]}, "run_times": {"this_property": ["Our DFT code, r²SCAN single point (22 atoms, 32 k-points): 15 s on 4 vCPUs (Intel Xeon).", "Our DFT code, HSE06 single point with band energies (22 atoms, 3×3×3 k-mesh, bands at 1 k-point): 57 s on 16 vCPUs (Intel Xeon).", "Our DFT code, r²SCAN single point with band energies (22 atoms, 54 k-points, bands at 4 k-points): 23 s on 4 vCPUs (Intel Xeon).", "Our DFT code, r²SCAN DFPT Γ-point phonons, permittivity and Born charges with their ground state (22 atoms, 32 k-points, further k-points of its own for the field's response): 36 s on 16 vCPUs (AMD EPYC).", "pydefect, finite-size charge corrections, 15 runs: 2 to 4 s each on 4 vCPUs, summing to 38 s.", "Its runs, timed or not, include those on the perfect crystal, and the semilocal search for the defect's structures."]}}